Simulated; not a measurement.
{"formula": "Al2CS", "space_group": "I-42d", "property": "point defect", "of": {"defect": "N on C's site"}, "method": {"name": "r²SCAN supercell at one k-point, searched from several starting structures in PBEsol, corrected for its size, and set against HSE06's band edges", "program": "VASP 6.6.1, with our DFT code for the band edges and the permittivity, and pydefect 0.10.1 for the correction", "known_error": "Twenty donors' levels were 0.15 eV from measured ones on average, but the seven deeper than 0.1 eV were 0.4 off and the worst 1.4; formation energies were 0.5 eV off for Schottky and Frenkel pairs, nearly all in halides, and a like calculation of neutral oxygen vacancies was 0.8 eV off."}, "notes": ["Charges from +1 to −1 were calculated, in a supercell of 64 atoms whose images lie 10.0 Å apart. There, at one mean-value k-point, away from Γ, VASP relaxed ten defect structures with PBEsol, and then, with r²SCAN, the best at each charge that the defect held. A relaxation stops, often at its first step in the second functional, once it is predicted to gain under 4 meV more in the first or 8 meV in the second, and that gain is counted. One that runs out of steps may have up to 50 meV left. The size correction (after Kumagai and Oba) uses a static permittivity of 8.9 to 10.4 by axis.", "Aligned by the mean electrostatic potential, HSE06's valence-band top lies 0.47 eV below r²SCAN's, and its conduction-band bottom 0.01 eV below r²SCAN's, whose gap is 2.07 eV with the supercell's settings. Unless it is said below, a deep level stays put while those edges move, so its depth changes by that edge's shift.", "The remaining notes are on the crystal's structure and ground state.", "The gap in r²SCAN is typically 20 to 30% too narrow, by our tests."], "caution": "Some of these results are doubtful; see the notes after them.", "structure": {"cell": {"a": 5.015, "c": 9.68}, "sites": [["Al", "8d", 0.1762, 0.25, 0.125], ["C", "4a", 0, 0, 0], ["S", "4b", 0, 0, 0.5]], "relaxed_in": "r²SCAN", "starting_structure": "a calculated one from the Open Quantum Materials Database"}, "values": {"host_band_gap_eV": 2.52, "stable_charges": [1, 0], "transition_levels": [{"charges": "+1/0", "above_valence_band_eV": 2.48, "below_conduction_band_eV": 0.05, "kind": "shallow donor"}], "formation_energy_with_fermi_level_at_valence_band_top_eV": {"+1": -1.44, "0": 1.04}, "formation_energy_with_fermi_level_in_mid_gap_eV": -0.17, "growth_for_these_energies": {"favours_the_defect": "most", "chemical_potentials_from_elements_at_0_K_eV": {"N": -3.26, "C": -0.64}, "in_equilibrium_with": ["elemental Al", "solid Al₄CS₄ from our own calculations", "solid AlN from the Materials Project"]}}, "ground_state": {"method": "r²SCAN", "program": "our DFT code", "energy_above_hull_meV_per_atom": 0, "magnetic_order": "none"}, "notes_on_the_results": {"notes": ["The level (+1/0) is shallow: no deeper state of its electron was found by a search that began in PBEsol, and a hydrogen-like model with a calculated band mass of 0.33 free-electron masses binds it by roughly 0.046 eV.", "At a charge of +1, it has 4 Al at 1.96 Å, where C had 4 Al at 1.95 Å.", "At a charge of −1 the extra electrons spread widely from each of the search's usual starting structures that settled in PBEsol, whose conduction band lies too low. So four distorted starting structures were relaxed again at a k-point where that band lies 0.71 eV higher. None gave a settled structure with those electrons localised in the gap. A DX centre isn't ruled out.", "N₂ is taken as no richer than at 1000 K and 1 bar, and all else is at 0 K. With the Fermi level less than 1.44 eV above the valence-band top its energy is below zero, so it would form until it had pushed the Fermi level back.", "Only the nearest neighbours are listed, so longer bonds may be left out. HSE06 often makes so wide a gap too narrow, by a few tenths of an eV or, in the widest, by over 2 eV, so levels may lie further from one edge or both than is given, and one just inside the true gap may be missed. The edges' error also passes into the formation energies of charged states, and of those with a shallow or localised carrier."]}, "run_times": {"this_property": ["Our DFT code, r²SCAN single point (8 atoms, 75 k-points): 3 s on 4 vCPUs (AMD EPYC 9R45).", "Our DFT code, HSE06 single point with band energies (8 atoms, 75 k-points, bands at 2 k-points): 16 s on 16 vCPUs (Intel Xeon).", "Our DFT code, r²SCAN single point with band energies (8 atoms, 147 k-points, bands at 4 k-points): 3 s on 4 vCPUs (AMD EPYC 9R45).", "Our DFT code, r²SCAN DFPT Γ-point phonons, permittivity and Born charges with their ground state (8 atoms, 128 k-points, further k-points of its own for the field's response): 12 s on 16 vCPUs (Intel Xeon).", "pydefect, finite-size charge corrections, 9 runs: 2 to 3 s each on 4 vCPUs (AMD EPYC), summing to 23 s.", "Its runs, timed or not, include those on the perfect crystal, and any on an element, but not those behind its hull of competing phases."]}}